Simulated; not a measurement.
{"formula": "K7SrY2B15O30", "space_group": "R32", "property": "relaxed structure and formation energy", "method": {"name": "r²SCAN", "program": "dft", "known_error": "On oxides and halides in our tests, it missed measured formation enthalpies by 0.07 eV per atom and volumes by 1% on average. Its competing phases and elements may have used any of our builds. Put on one zero, their energies agreed within 0.13 meV per atom in nine of ten, but about one magnetic run in fifty ended in another state."}, "notes": ["A learned potential took the relaxation's first steps, and DFT finished it. No distortion of lower symmetry was looked for, except any that an order of spins or orbitals brings, so the crystal may be unstable against one.", "The hull is built from a list of measured and predicted phases of these elements, in the same method. Most of those were relaxed by a learned potential and then loosely by DFT, which in a few left the potential's cell as it was.", "In our tests the cohesive energies of 22 transition metals missed by 0.4 eV per atom on average, and a compound carries its elements' errors in proportion.", "A label such as K1 counts that element's sites, in the structure's order.", "Our list of phases has no other structure of this formula, so none was compared.", "The gap in r²SCAN is typically 20 to 30% too narrow, by our tests."], "structure": {"cell": {"a": 13.114, "c": 15.404}, "sites": [["K", "3a", 0, 0, 0], ["K", "9d", 0.4875, 0, 0], ["K", "9e", 0.4641, 0, 0.5], ["Sr", "3b", 0, 0, 0.5], ["Y", "6c", 0, 0, 0.2735], ["B", "9d", 0.7473, 0, 0], ["B", "18f", 0.0799, 0.548, 0.2821], ["B", "18f", 0.0987, 0.871, 0.1326], ["O", "18f", 0.0035, 0.8148, 0.0776], ["O", "18f", 0.0062, 0.476, 0.2155], ["O", "18f", 0.0369, 0.5985, 0.3391], ["O", "18f", 0.0429, 0.1442, 0.6223], ["O", "18f", 0.0609, 0.1639, 0.1983]], "relaxed_in": "r²SCAN", "before_relaxation": {"source": "a measured one from the Crystallography Open Database", "space_group": "R32", "cell": {"a": 13.114, "c": 15.319}, "sites": [["K", "3a", 0, 0, 0], ["K", "9d", 0.4876, 0, 0], ["K", "9e", 0.463, 0, 0.5], ["Sr", "3b", 0, 0, 0.5], ["Y", "6c", 0, 0, 0.2742], ["B", "9d", 0.7479, 0, 0], ["B", "18f", 0.08, 0.5514, 0.2804], ["B", "18f", 0.0973, 0.87, 0.134], ["O", "18f", 0.004, 0.8161, 0.0781], ["O", "18f", 0.0073, 0.4812, 0.2126], ["O", "18f", 0.035, 0.5965, 0.3388], ["O", "18f", 0.0468, 0.1442, 0.6208], ["O", "18f", 0.0616, 0.1648, 0.1993]]}}, "values": {"formation_energy_eV_per_atom": -2.738, "energy_above_hull_meV_per_atom": 1, "cohesive_energy_eV_per_atom": 6.27, "band_gap_eV": 5.06, "gap_is_direct": false, "least_direct_gap_eV": 5.09, "density_g_per_cm3": 2.56, "volume_Å3_per_atom": 13.9, "magnetic_order": "none", "dimensions_of_bonding": 3, "is_polar": false, "nearest_neighbours_Å": {"B–O": 1.33, "Y–O": 2.21, "Sr–O": 2.53, "K–O": 2.73}, "neighbours": {"K1": "6 O at 2.73 Å [6 more O at 3.59 Å]", "K2": "8 O (6 at 2.82 to 2.92 and 2 at 3.33 Å) [4 more O at 3.77 to 3.81 Å]", "K3": "8 O at 2.78 to 3.20 Å", "Sr": "6 O at 2.53 Å", "Y": "6 O (3 at 2.21 and 3 at 2.32 Å) [YO₆ octahedron, angles 78 to 106°]", "B1": "4 O at 1.47 Å", "B2 and B3": "3 O at 1.33 to 1.40 Å", "O1 and O3": "2 B at 1.38 to 1.47 Å (125° apart) and 2 K at 2.73 to 2.94 Å", "O2": "2 B at 1.40 Å (122° apart) and 2 K at 3.20 and 3.33 Å", "O4": "1 B at 1.34 Å, 1 Y at 2.32 Å, 1 Sr at 2.53 Å and 1 K at 2.92 Å", "O5": "1 B at 1.33 Å, 1 Y at 2.21 Å and 2 K at 2.84 Å"}, "shortest_distances_of_other_pairs_Å": {"K–B": 3.3, "Sr–Y": 3.49, "K–Y": 3.9}, "lowest_mixture_of_other_formulas": [{"formula": "K2B4O7", "space_group": "P-1", "share_of_atoms": 0.65, "formation_energy_eV_per_atom": -2.569, "structure_is_from": "the Materials Project"}, {"formula": "YBO3", "space_group": "Cmcm", "share_of_atoms": 0.182, "formation_energy_eV_per_atom": -3.377, "structure_is_from": "the Materials Project"}, {"formula": "KBO2", "space_group": "R-3c", "share_of_atoms": 0.091, "formation_energy_eV_per_atom": -2.467, "structure_is_from": "the Materials Project"}, {"formula": "KSr4(BO3)3", "space_group": "Ama2", "share_of_atoms": 0.077, "formation_energy_eV_per_atom": -2.992, "structure_is_from": "the Materials Project"}], "energy_above_that_mixture_meV_per_atom": 1}, "measured": ["Measured at an unlisted temperature: a = 13.114 Å and c = 15.319 Å (Mutailipu et al., Journal of the American Chemical Society, 2017; COD 4126812). The relaxed volume is 0.6% larger. In the measured cell, the relaxed fractional coordinates put every atom within 0.08 Å of its measured place.", "Measured: volume 13.83 Å³/atom (296 K, diffraction)."], "notes_on_the_results": {"notes": ["Through its 6 O, Sr shares faces with 2 Y, and corners with 6 B. Through its 6 O, Y shares a face with 1 Sr, and corners with 6 B. Through its 4 O, B1 shares corners with 4 B (B–O–B 125°). Through its 3 O, B2 shares corners with 1 Sr, 1 Y and 2 B (B–O–B 122 to 125°). Through its 3 O, B3 shares corners with 1 Y and 2 B (B–O–B 122 to 125°). That count leaves out K.", "The formation energy is relative to bcc K, fcc Sr (ferromagnetic in r²SCAN, unlike the real metal; the moments lower that metal by about 8 meV per Sr atom), hcp Y (ferromagnetic in r²SCAN, unlike the real metal; the moments lower that metal by about 40 meV per Y atom), α-rhombohedral B and O₂ molecules.", "The relaxed crystal is itself among the listed phases, and the Materials Project or the COD lists a sample in its space group.", "No moments survive from a start with parallel spins.", "The band gap is indirect, from the zone-boundary point k = (0.5, 0.5, 0) to Γ. The least direct gap lies at Γ. Here k is in the reciprocal axes of the conventional cell."]}, "run_times": {"relaxation_and_ground_state": ["The learned potential PET-MAD, first guess at the structure, which DFT may not use (55 atoms): 20 s on 4 vCPUs (AMD EPYC).", "r²SCAN single point, 2 runs (55 atoms): 23 s (3×3×3 k-mesh, spin-polarised) and 23 s (54 k-points) on 16 vCPUs (AMD EPYC).", "r²SCAN relaxation (55 atoms, 3×3×3 k-mesh, 7 steps): 30 s on 16 vCPUs (AMD EPYC).", "r²SCAN single point with band energies, 2 runs (55 atoms, 3×3×3 k-mesh): 30 s (bands at 15 k-points) and 51 s (bands at 28 k-points) on 16 vCPUs (AMD EPYC).", "Together these used 43 vCPU-minutes."]}}